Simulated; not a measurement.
{"formula": "ZnNiPtO4", "space_group": "Imma", "property": "band gap", "method": {"name": "HSE06, without phonons or spin–orbit coupling, but for the values that name the coupling", "program": "dft", "known_error": "In our tests on 44 magnetic insulators of 3d metals, HSE06 missed the measured gap, mostly an edge of absorption, by 0.7 eV on average, and was usually too wide."}, "notes": ["Whether the gap is direct is judged in the zone of the magnetic cell, which is twice as large as the crystal's primitive cell and folds its bands.", "That is with the moments along c, and is only an estimate, since a magnet's band edges may be other states in the two methods.", "The remaining notes are on the crystal's structure and ground state.", "r²SCAN+U can choose the wrong magnetic order, or give one to a crystal that really has none."], "values": {"band_gap_eV": 2.21, "gap_type": "indirect, but nearly direct", "least_direct_gap_eV": 2.22, "band_gap_with_spin_orbit_eV": 2.3, "sizes_of_the_largest_moments_within_atomic_spheres_μB": {"Ni": 1.7}}, "structure": {"cell": {"a": 5.863, "b": 6.121, "c": 8.557}, "sites": [["Zn", "4e", 0, 0.25, 0.6457], ["Ni", "4c", 0.25, 0.25, 0.25], ["Pt", "4a", 0, 0, 0], ["O", "8h", 0, 0.0196, 0.2359], ["O", "8i", 0.2276, 0.25, 0.0036]], "relaxed_in": "r²SCAN+U (U = 2.4 eV on Ni)", "starting_structure": "a calculated one from the Alexandria database"}, "ground_state": {"method": "r²SCAN+U", "program": "dft", "energy_above_hull_meV_per_atom": 0, "band_gap_eV": 1.02, "band_gap_with_spin_orbit_eV": 1.11, "magnetic_order": "antiferromagnetic"}, "notes_on_the_results": {"notes": ["The gap with spin–orbit coupling is HSE06's, plus the 0.09 eV that the coupling adds to the gap in r²SCAN+U on this structure."]}, "run_times": {"this_property": ["HSE06 single point with band energies (28 atoms, 24 k-points, bands at 5 k-points, spin-polarised): 97 s on 16 vCPUs (AMD EPYC)."]}}